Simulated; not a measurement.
{"formula": "WOTe7Cl5", "space_group": "Pcca", "property": "electric field gradients and quadrupole couplings", "method": {"name": "r²SCAN+rVV10", "program": "dft", "known_error": "In our tests on 74 crystals, none a known magnet or with a U, 83 quadrupole couplings lay typically 10% from the measured ones, but small ones can be far off, and in four salts with nearly degenerate d orbitals Fe's Mössbauer splittings were mostly 1.6 to 3 times too large."}, "notes": ["The gradients are for atoms at rest. Vzz is the tensor's principal value of largest size. A coupling is the size of eQVzz/h, for the isotope's tabulated quadrupole moment Q (Stone, IAEA, INDC(NDS)-0833, 2021). A site's number counts its element's sites in the structure's order.", "Spin–orbit coupling is left out, which can move the gradients at and beside W and Te. In our tests it moved some heavy elements' by next to nothing, and Bi's in Bi₂Se₃ by over half.", "We haven't compared a gradient at W with measurement, so the known error doesn't cover it.", "The gradients are those of the magnetic state, whose order, uneven filling of the orbitals or slight distortion can give a site a gradient or an asymmetry that the structure's symmetry forbids. Where it makes a site's atoms differ, the largest is given. An NQR line leaves out the hyperfine field of that order, which would split it.", "The remaining notes are on the crystal's structure and ground state.", "r²SCAN+rVV10 can choose the wrong magnetic order, or give one to a crystal that really has none."], "caution": "The crystal's structure or ground state is in some doubt; see the notes after the results.", "values": {"sites": {"W": {"Vzz_1e21_V_per_m2": -7.23, "asymmetry": 0.73}, "O": {"Vzz_1e21_V_per_m2": 0.62, "asymmetry": 0.67, "isotope": "17O", "quadrupole_coupling_size_MHz": 0.385, "highest_NQR_line_MHz": 0.107}, "Te1": {"Vzz_1e21_V_per_m2": -95.9, "asymmetry": 0.09}, "Te2": {"Vzz_1e21_V_per_m2": -47.7, "asymmetry": 0.41}, "Te3": {"Vzz_1e21_V_per_m2": -37.0, "asymmetry": 0.66}, "Te4": {"Vzz_1e21_V_per_m2": -80.2, "asymmetry": 0.43}, "Cl1": {"Vzz_1e21_V_per_m2": -2.01, "asymmetry": 0.13, "Vzz_axis": "along c", "isotope": "35Cl", "quadrupole_coupling_size_MHz": 3.97, "highest_NQR_line_MHz": 1.99}, "Cl2": {"Vzz_1e21_V_per_m2": 12.1, "asymmetry": 0.22, "Vzz_axis": "towards a neighbouring W", "isotope": "35Cl", "quadrupole_coupling_size_MHz": 23.8, "highest_NQR_line_MHz": 12.0}, "Cl3": {"Vzz_1e21_V_per_m2": 12.7, "asymmetry": 0.09, "Vzz_axis": "towards a neighbouring W", "isotope": "35Cl", "quadrupole_coupling_size_MHz": 25.1, "highest_NQR_line_MHz": 12.6}}}, "structure": {"cell": {"a": 26.141, "b": 8.204, "c": 7.702}, "sites": [["W", "4d", 0.25, 0, 0.2124], ["O", "4d", 0.25, 0, 0.4863], ["Te", "4b", 0, 0.5, 0], ["Te", "8f", 0.0689, 0.2202, 0.0431], ["Te", "8f", 0.088, 0.2838, 0.4099], ["Te", "8f", 0.1406, 0.4254, 0.889], ["Cl", "4c", 0, 0.9733, 0.25], ["Cl", "8f", 0.1619, 0.0501, 0.7469], ["Cl", "8f", 0.2346, 0.2809, 0.2481]], "relaxed_in": "r²SCAN+rVV10", "starting_structure": "a calculated one from the Materials Project"}, "ground_state": {"method": "r²SCAN+rVV10", "program": "dft", "energy_above_hull_meV_per_atom": 8, "magnetic_order": "antiferromagnetic"}, "notes_on_the_results": {"notes": ["By Löwdin's projections, Cl1's p orbital along the axis of Vzz holds 1.87 electrons, and the two across it 1.86 each on average; Cl2's p orbital along the axis of Vzz holds 1.67 electrons, and the two across it 1.88 each on average; Cl3's p orbital along the axis of Vzz holds 1.66 electrons, and the two across it 1.88 each on average. These counts move charge from anions to cations, so they compare only between sites with like neighbours, and to about 0.03 electron. In our tests such counts followed large changes of a gradient, but not always those of about 10%.", "The remaining notes are on the crystal's structure and ground state.", "Where a spin is spread over several atoms, as here, the gap in r²SCAN+rVV10 was typically about half of HSE06's in our tests."]}, "run_times": {"this_property": ["r²SCAN+rVV10 single point with electric field gradients (56 atoms, 32 k-points, spin-polarised): 12 min on 16 vCPUs (Intel Xeon).", "r²SCAN+rVV10 single point (56 atoms, 32 k-points, spin-polarised): 17 min on 16 vCPUs (Intel Xeon).", "Together these used 7.8 vCPU-hours."]}}